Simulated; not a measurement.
{"property": "formation energy and charge levels of a defect in a 2D semiconductor or insulator", "host": "monolayer SnS (puckered)", "formula": "SnS", "defect": "an adatom of Sn", "symbol": "Sn_ad", "series": ["Adatoms on monolayer SnS, with what is put in changing", "Monolayers with Sn as an adatom, with the host changing"], "method": "Plane-wave PAW DFT in our DFT code, on a free-standing monolayer that repeats only in its plane, with no symmetry and no vibrations. r²SCAN+rVV10 made 99 rough relaxations in a cell of 48 sites at one k-point, from different sites, remade bonds, random moves and net spins, and from the lowest neutral shapes among 120 relaxations in the learned potential PET-MAD and in another. r²SCAN+rVV10 relaxed the lowest few at each charge in the main cell of 100 sites at Γ, and HSE06, which has no dispersion here, relaxed the lowest few of those, and each charge's shape at the next. r²SCAN+rVV10 also tried HSE06's lowest. rev-vdW-DF2 relaxed only r²SCAN+rVV10's lowest, or failing that HSE06's. Each of these three functionals has its own lattice, which is held. Forces were brought under 0.025 eV/Å. The charges from −2 to +2 were tried. The screened hybrid is a single point on HSE06's structure. It is r²SCAN with a share of exact exchange that follows the sheet's calculated screening, from 10% at short range to 100% at long range. Spin–orbit coupling is only in the values that name it, which are single points with any moment along the normal. Each listed charge's lowest state in the main cell was tested by our DFT code's search for lower electronic states. A charged cell is corrected to a lone defect by our own form of the dielectric-slab correction (after Komsa and others, Phys. Rev. X 4, 031044), with r²SCAN+rVV10's static polarisabilities and the far atoms' potentials.", "lab_check_and_known_error": "This kind missed its lab check for levels, sites and ionisation energies, and passed it for the type of doping. The levels were measured by tunnelling in Mo and W dichalcogenides on substrates, while these sheets are free, and are themselves uncertain by 0.1 to 0.35 eV. With spin–orbit shifts added, HSE06's one-electron levels missed 21 measured depths by 0.30 eV on average (14% of the gap, against a mark of 10%), mostly by being shallower, and ordered 87% of clearly different pairs rightly. Its charge transition levels missed 12 by 0.29 eV (15%), the screened hybrid's by 0.27 (14%), and both ordered only 55% rightly. HSE06 had the measured type of doping in 24 of 26 cases, and the site, shape or spin in 10 of 14, some of them measured on thicker crystals, and two hosts' ionisation energies missed by 3% on average. Before doubtful measurements were set aside those were 25 of 29, 10 of 15 and, for three hosts, 6%. No formation energy was checked against a measurement. In r²SCAN+rVV10, and mostly in Mo and W dichalcogenides, a cell about twice as large moved formation energies and levels by 0.02 eV on average (under 1% of the mean energy or gap), though a shallow carrier's can move by 0.2. In that functional VASP repeated 49 formation energies to 0.02 eV on average (0.7% of their mean size), and 99 levels to under 0.01 eV (0.3% of the gap). In 59 cases from across this kind, a search with three times the starts found an HSE06 state that was over 0.1 eV lower (4% of a typical gap) at 10 of 195 charges, by up to 0.85 eV, though at none in a Mo or W dichalcogenide.", "definitions": "A defect counts as named while its guests stay near their sites and no other atom leaves its own by most of a bond. Other defects of the same atoms, such as swaps, weren't searched in full. Charge transition levels are thermodynamic, between the lowest shapes and spins found at each charge, and include the weakly screened energy of charging a sheet in vacuum. Of the band gaps, only the screened hybrid's and G₀W₀'s have that energy too, so a level just beyond another method's edge (a negative depth) can be inside a free sheet's gap. The screened hybrid's depths can be a few tenths of an eV too large, as its gap is mostly wider than G₀W₀'s and lacks spin–orbit coupling. A substrate or a dielectric would narrow the gap, and make donors and acceptors shallower. A carrier spreads over the cell if its mean weight on the outer half of the atoms is over 60% of that on all. A charge that is only such a carrier isn't counted, and a method that doesn't hold a charge has no value for its levels. A defect that is positive at mid-gap acts as a donor, and one that is negative as an acceptor, while a neutral one may still be a deep trap. There two charges are given where a level lies within 0.1 eV, and a neutral defect's spread carrier counts as given up. The screening length is 2π times the in-plane polarisability. One-electron levels are Kohn–Sham eigenvalues above that method's valence band, aligned by the far atoms with no charge correction. They're among the ten bands on either side of the last filled one, less those that spread over the cell. Without spin or spin–orbit coupling each holds two electrons. HSE06's solid reservoirs have r²SCAN+rVV10's cells, which are scaled to its own minimum unless they hold layers, chains or molecules. In a limit that is rich in one of the host's elements, the monolayer sets the other's, and no further compound is considered. A method in which the monolayer is unstable against its elements has no such limits. Heights count from the bent sheet, and nearest atoms are in Å from the defect's middle, with z along the normal. Moments are Hirshfeld's. A small v is a vacancy.", "notes": ["Sn_ad(-2) bends or strains the whole cell, so its energy depends on the cell's size.", "Sn_ad(-2) fits the model of its charge poorly, so its correction is less sure.", "In HSE06 the charge -1 is stable over less than 0.15 eV, which is within the method's error."], "host_values": {"lattice_constants_Å": {"HSE06": [3.965, 4.439], "r²SCAN+rVV10": [3.959, 4.353], "rev-vdW-DF2": [4.053, 4.243]}, "bonds_in_HSE06_Å": {"Sn–S": [2.57, 2.66]}, "band_gap_eV": {"HSE06": 2.23, "screened hybrid": 3.08, "r²SCAN+rVV10": 1.87, "rev-vdW-DF2": 1.51, "r²SCAN+rVV10 with spin–orbit coupling": 1.79, "G₀W₀ from r²SCAN, on HSE06's structure": 3.07}, "valence_band_from_the_vacuum_eV": {"HSE06": -5.21, "screened hybrid": -5.67, "r²SCAN+rVV10": -4.95, "rev-vdW-DF2": -4.79, "r²SCAN+rVV10 with spin–orbit coupling": -4.96}, "static_screening_length_in_r²SCAN+rVV10_Å": 79.6, "carriers_trapped_by_the_perfect_sheet": {"about": "In the same cells and methods, the sheet with no defect was searched for a pair of holes or of electrons that traps itself, from joined atoms and broken bonds, and in HSE06 for a single carrier, from a few distortions. A positive depth means that they are lower trapped than in the band, and a negative one that the state is metastable. No barrier to trapping was calculated, and none of this was checked against a measurement.", "states": [{"carriers": "an electron", "structure_in_HSE06": "Of the host's atoms, these have drawn together: S–Sn from 3.37 to 2.67 Å. Of the host's atoms, these have drawn apart: S–Sn from 2.66 to 3.12 Å, S–Sn from 2.66 to 3.15 Å and S–Sn from 2.66 to 3.26 Å. The sheet bends by 0.3 Å across the cell. The largest moment is 0.31 μB, on Sn.", "transition": "(0/-1)", "below_the_conduction_band_eV": {"HSE06": -0.44, "screened hybrid": -0.01}}, {"carriers": "two electrons", "structure_in_HSE06": "Of the host's atoms, these have drawn together: S–Sn from 3.37 to 2.61 Å, S–Sn from 3.37 to 2.69 Å, S–Sn from 3.37 to 2.75 Å and Sn–Sn from 4.16 to 3.01 Å. Of the host's atoms, these have drawn apart: S–Sn from 2.66 to 3.18 Å, S–Sn from 2.66 to 3.24 Å and S–Sn from 2.66 to 3.52 Å. The sheet bends by 0.4 Å across the cell.", "transition": "(0/-2)", "below_the_conduction_band_eV": {"HSE06": -0.16, "screened hybrid": 0.28, "r²SCAN+rVV10": -0.3}}, {"carriers": "a hole", "structure_in_HSE06": "No bond is made or broken. The sheet bends by 0.2 Å across the cell. The largest moment is 0.32 μB, on Sn.", "transition": "(+1/0)", "above_the_valence_band_eV": {"HSE06": -0.15, "screened hybrid": 0.23}}, {"carriers": "two holes", "structure_in_HSE06": "Of the host's atoms, these have drawn together: S–Sn from 3.37 to 2.60 Å (×2). Of the host's atoms, these have drawn apart: S–Sn from 2.66 to 3.47 Å (×2). The sheet bends by 0.5 Å across the cell.", "transition": "(+2/0)", "above_the_valence_band_eV": {"HSE06": -0.08, "screened hybrid": 0.26, "r²SCAN+rVV10": -0.36}}]}, "formation_energy_eV_per_formula_unit": {"HSE06": -0.82, "r²SCAN+rVV10": -0.77, "rev-vdW-DF2": -0.83}}, "formation_energy_when_neutral_eV": {"from α-Sn": {"HSE06": 1.54, "r²SCAN+rVV10": 1.64, "rev-vdW-DF2": 1.57}, "Sn-rich": {"HSE06": 1.54, "r²SCAN+rVV10": 1.64, "rev-vdW-DF2": 1.57}, "S-rich": {"HSE06": 2.36, "r²SCAN+rVV10": 2.41, "rev-vdW-DF2": 2.4}}, "energy_released_as_the_free_neutral_atom_joins_the_sheet_eV": {"HSE06": 1.62, "r²SCAN+rVV10": 1.82, "rev-vdW-DF2": 1.72}, "charge_with_the_Fermi_level_at_mid_gap": {"HSE06": "+1 or 0", "screened hybrid": "+1 or 0", "r²SCAN+rVV10": "+1 or 0", "rev-vdW-DF2": "+1 or 0"}, "charges_stable_within_the_gap": {"HSE06": [2, 1, 0, -1, -2], "screened hybrid": [2, 1, 0, -1, -2]}, "charge_transition_levels": [{"transition": "(+2/+1)", "from_the_vacuum_eV": {"HSE06": -4.32, "screened hybrid": -4.47, "r²SCAN+rVV10": -4.4, "rev-vdW-DF2": -4.26, "r²SCAN+rVV10 with spin–orbit coupling": -4.42}, "above_the_valence_band_eV": {"HSE06": 0.89, "screened hybrid": 1.2, "r²SCAN+rVV10": 0.55, "rev-vdW-DF2": 0.53, "r²SCAN+rVV10 with spin–orbit coupling": 0.54}, "below_the_conduction_band_eV": {"HSE06": 1.34, "screened hybrid": 1.88, "r²SCAN+rVV10": 1.31, "rev-vdW-DF2": 0.97, "r²SCAN+rVV10 with spin–orbit coupling": 1.25}}, {"transition": "(+1/0)", "from_the_vacuum_eV": {"HSE06": -4.13, "screened hybrid": -4.16, "r²SCAN+rVV10": -4.09, "rev-vdW-DF2": -4.07, "r²SCAN+rVV10 with spin–orbit coupling": -4.12}, "above_the_valence_band_eV": {"HSE06": 1.08, "screened hybrid": 1.51, "r²SCAN+rVV10": 0.86, "rev-vdW-DF2": 0.72, "r²SCAN+rVV10 with spin–orbit coupling": 0.84}, "below_the_conduction_band_eV": {"HSE06": 1.15, "screened hybrid": 1.57, "r²SCAN+rVV10": 1.01, "rev-vdW-DF2": 0.79, "r²SCAN+rVV10 with spin–orbit coupling": 0.94}}, {"transition": "(0/-1)", "from_the_vacuum_eV": {"HSE06": -3.35, "screened hybrid": -3.42, "r²SCAN+rVV10": -3.44, "rev-vdW-DF2": -3.41, "r²SCAN+rVV10 with spin–orbit coupling": -3.45}, "above_the_valence_band_eV": {"HSE06": 1.86, "screened hybrid": 2.25, "r²SCAN+rVV10": 1.51, "rev-vdW-DF2": 1.38, "r²SCAN+rVV10 with spin–orbit coupling": 1.51}, "below_the_conduction_band_eV": {"HSE06": 0.37, "screened hybrid": 0.83, "r²SCAN+rVV10": 0.36, "rev-vdW-DF2": 0.13, "r²SCAN+rVV10 with spin–orbit coupling": 0.27}}, {"transition": "(-1/-2)", "from_the_vacuum_eV": {"HSE06": -3.21, "screened hybrid": -3.25, "r²SCAN+rVV10": -3.21, "rev-vdW-DF2": -3.18, "r²SCAN+rVV10 with spin–orbit coupling": -3.23}, "above_the_valence_band_eV": {"HSE06": 2.0, "screened hybrid": 2.42, "r²SCAN+rVV10": 1.75, "rev-vdW-DF2": 1.61, "r²SCAN+rVV10 with spin–orbit coupling": 1.73}, "below_the_conduction_band_eV": {"HSE06": 0.23, "screened hybrid": 0.67, "r²SCAN+rVV10": 0.12, "rev-vdW-DF2": -0.11, "r²SCAN+rVV10 with spin–orbit coupling": 0.05}}], "agreement_of_the_methods": "HSE06, r²SCAN+rVV10 and rev-vdW-DF2 agree on the sign of the formation energy from the elements, and span 0.10 eV, or 6% of the largest. HSE06, screened hybrid, r²SCAN+rVV10 and rev-vdW-DF2 agree on its charge at mid-gap, though a level lies close to there. From the vacuum, the 4 functionals' (+2/+1) levels span 0.21 eV, or 9% of HSE06's gap. From the vacuum, the 4 functionals' (+1/0) levels span 0.09 eV, or 4% of HSE06's gap. From the vacuum, the 4 functionals' (0/-1) levels span 0.09 eV, or 4% of HSE06's gap. From the vacuum, the 4 functionals' (-1/-2) levels span 0.07 eV, or 3% of HSE06's gap.", "states": [{"charge": 2, "method": "HSE06", "net_spin_μB": 0, "structure": "One Sn lies 1.35 Å beyond the sheet's outer plane of atoms, with 2 S at 2.60 Å and 1 Sn at 2.91 Å.", "Bader_charges_e": ["Sn +0.85"], "one_electron_levels_in_the_gap_eV": {"HSE06": [], "r²SCAN+rVV10 with spin–orbit coupling": []}, "charge_correction_eV": 2.14, "nearest_atoms": ["Sn 0.00 0.00 2.74", "S 1.87 0.73 1.08", "S -1.87 0.73 1.08", "Sn 0.00 -2.39 1.08", "Sn 0.00 3.02 1.29"], "next_states_found": [{"higher_by_eV": {"HSE06": 0.17}, "net_spin_μB": 0, "structure": "One Sn lies 1.56 Å beyond the sheet's outer plane of atoms, with 1 S at 2.51 Å and 2 Sn at 2.99 Å. The sheet bends by 0.2 Å across the cell."}]}, {"charge": 1, "method": "HSE06", "net_spin_μB": 1, "structure": "One Sn lies 1.74 Å beyond the sheet's outer plane of atoms, bridging two atoms, with 1 S at 2.58 Å and 1 Sn at 2.91 Å.", "largest_moments_μB": ["Sn 0.60", "Sn 0.10"], "Bader_charges_e": ["Sn +0.45"], "one_electron_levels_in_the_gap_eV": {"HSE06": ["0.83: up, filled, 76% on Sn, 24% on S", "1.95: down, empty, 71% on Sn, 29% on S"], "r²SCAN+rVV10 with spin–orbit coupling": ["0.68: filled", "1.53: empty"]}, "charge_correction_eV": 0.55, "nearest_atoms": ["Sn 0.00 0.00 -3.17", "S -0.67 1.31 -1.06", "Sn 1.21 -1.77 -1.21", "Sn -2.66 -1.65 -1.48", "Sn 1.40 3.02 -1.46"]}, {"charge": 0, "method": "HSE06", "net_spin_μB": 0, "structure": "One Sn lies 1.56 Å beyond the sheet's outer plane of atoms, bridging two atoms, with 1 S at 2.55 Å and 2 Sn at 2.89 and 3.04 Å. Of the host's atoms, these have drawn together: S–Sn from 3.37 to 2.78 Å. Of the host's atoms, these have drawn apart: S–Sn from 2.66 to 3.37 Å. The sheet bends by 0.3 Å across the cell.", "Bader_charges_e": ["Sn +0.29"], "one_electron_levels_in_the_gap_eV": {"HSE06": ["0.83: filled, 77% on Sn, 23% on S"], "r²SCAN+rVV10 with spin–orbit coupling": ["0.72 (×2): filled"]}, "nearest_atoms": ["Sn 0.00 0.00 -3.19", "S -0.37 1.47 -1.14", "Sn 1.41 -1.78 -1.40", "Sn -2.26 -1.69 -2.05", "Sn 1.67 3.11 -1.55"], "next_states_found": [{"higher_by_eV": {"HSE06": 0.04}, "net_spin_μB": 0, "structure": "One Sn lies 1.14 Å inwards and 0.44 Å sideways from a site of Sn, with 2 S at 2.51 and 2.54 Å and 2 Sn at 2.89 and 2.91 Å. From it, that site's other neighbours are 1 S at 3.22 Å. One Sn lies 1.00 Å beyond the sheet's outer plane of atoms, with 2 S at 2.61 Å and 1 Sn at 2.89 Å. Of the host's atoms, these have drawn together: S–Sn from 3.37 to 2.60 Å, S–Sn from 3.37 to 2.68 Å (×2) and S–Sn from 3.37 to 2.77 Å (×3). Of the host's atoms, these have drawn apart: S–Sn from 2.66 to 3.14 Å, S–Sn from 2.66 to 3.17 Å, S–Sn from 2.66 to 3.21 Å, S–Sn from 2.66 to 3.25 Å and S–Sn from 2.66 to 3.27 Å. The sheet bends by 0.4 Å across the cell."}]}, {"charge": -1, "method": "HSE06", "net_spin_μB": 1, "structure": "One Sn lies 0.24 Å outwards and 1.12 Å sideways from a site of Sn, with 2 S at 2.55 and 2.66 Å and 2 Sn at 2.93 and 3.05 Å. From it, that site's other neighbours are 2 S at 3.46 and 4.16 Å. One Sn lies 1.58 Å beyond the sheet's outer plane of atoms, bridging two atoms, with 1 S at 2.56 Å and 2 Sn at 2.93 and 3.23 Å. Of the host's atoms, these have drawn together: S–Sn from 3.37 to 2.77 Å. The sheet bends by 0.5 Å across the cell.", "largest_moments_μB": ["Sn 0.47", "Sn 0.20", "S 0.08", "Sn 0.06"], "Bader_charges_e": ["Sn +0.54", "Sn +0.24"], "one_electron_levels_in_the_gap_eV": {"HSE06": ["0.47: up, filled, 74% on Sn, 26% on S", "0.85: up, filled, 74% on Sn, 26% on S", "0.55: down, filled, 74% on Sn, 26% on S", "1.81: down, empty, 75% on Sn, 25% on S"], "r²SCAN+rVV10 with spin–orbit coupling": ["0.37: filled", "0.43: filled", "0.69: filled", "1.39: empty"]}, "charge_correction_eV": 0.49, "nearest_atoms": ["Sn -1.24 -0.42 -2.09", "Sn 1.24 0.42 -3.40", "S -0.50 -0.61 0.34", "S 1.57 1.93 -1.37", "S -2.31 1.90 -1.35", "S 1.66 -3.34 -1.49", "Sn -4.10 -1.48 -2.04", "S -2.62 -3.53 -1.46", "Sn 3.38 -1.50 -1.94", "Sn -2.42 1.03 1.11", "Sn 1.47 0.96 1.04", "Sn 1.55 -3.41 1.04", "S -4.27 -0.68 0.41", "Sn -2.48 -3.50 1.07"], "next_states_found": [{"higher_by_eV": {"HSE06": 0.05}, "net_spin_μB": 1, "structure": "One Sn lies 1.60 Å beyond the sheet's outer plane of atoms, in line with a site of Sn on the sheet's far side along the normal, with 1 S at 2.55 Å and 2 Sn at 3.00 Å. Of the host's atoms, these have drawn apart: S–Sn from 2.66 to 3.27 Å and S–Sn from 2.66 to 3.28 Å. The sheet bends by 0.6 Å across the cell."}, {"higher_by_eV": {"HSE06": 0.15}, "net_spin_μB": 1, "structure": "One Sn lies 1.40 Å beyond the sheet's outer plane of atoms, bridging two atoms, with 1 S at 2.54 Å and 2 Sn at 2.91 and 3.23 Å. Of the host's atoms, these have drawn together: S–Sn from 3.37 to 2.60 Å, S–Sn from 3.37 to 2.73 Å, S–Sn from 3.37 to 2.74 Å and Sn–Sn from 4.16 to 3.00 Å. Of the host's atoms, these have drawn apart: S–Sn from 2.66 to 3.19 Å, S–Sn from 2.66 to 3.21 Å, S–Sn from 2.66 to 3.36 Å and S–Sn from 2.66 to 3.42 Å. The sheet bends by 0.3 Å across the cell."}]}, {"charge": -2, "method": "HSE06", "net_spin_μB": 0, "structure": "One Sn lies 0.28 Å outwards and 1.15 Å sideways from a site of Sn, with 2 S at 2.56 and 2.67 Å and 2 Sn at 2.87 and 3.04 Å. From it, that site's other neighbours are 2 S at 3.52 and 4.26 Å. One Sn lies 1.57 Å beyond the sheet's outer plane of atoms, bridging two atoms, with 1 S at 2.57 Å and 2 Sn at 2.87 and 3.02 Å. Of the host's atoms, these have drawn together: S–Sn from 3.37 to 2.78 Å and S–Sn from 3.37 to 2.79 Å. Of the host's atoms, these have drawn apart: S–Sn from 2.66 to 3.47 Å. The sheet bends by 0.8 Å across the cell.", "Bader_charges_e": ["Sn +0.51", "Sn +0.05"], "one_electron_levels_in_the_gap_eV": {"HSE06": ["0.52: filled, 75% on Sn, 25% on S", "0.87: filled, 80% on Sn, 20% on S"], "r²SCAN+rVV10 with spin–orbit coupling": ["0.38 (×2): filled", "0.71 (×2): filled"]}, "charge_correction_eV": 2.11, "nearest_atoms": ["Sn -1.07 -0.03 -2.31", "Sn 1.32 0.87 -3.62", "S -0.34 -0.27 0.13", "S 1.71 2.32 -1.54", "S -2.15 2.26 -1.47", "Sn 3.32 -1.14 -2.56", "Sn -3.90 -1.13 -2.20", "S 1.80 -3.13 -1.75", "S -2.45 -3.19 -1.58", "Sn 1.71 1.20 0.80", "Sn 1.74 -2.99 0.78", "Sn -2.22 1.36 0.97", "Sn -2.28 -3.09 0.94", "S -4.09 -0.32 0.25"], "next_states_found": [{"higher_by_eV": {"HSE06": 0.05}, "net_spin_μB": 0, "structure": "One Sn lies 1.34 Å beyond the sheet's outer plane of atoms, with 1 S at 2.53 Å and 2 Sn at 2.93 Å. Of the host's atoms, these have drawn together: S–Sn from 3.37 to 2.61 Å, S–Sn from 3.37 to 2.73 Å, S–Sn from 3.37 to 2.75 Å (×2), Sn–Sn from 4.16 to 3.01 Å and Sn–Sn from 3.96 to 3.06 Å. Of the host's atoms, these have drawn apart: S–Sn from 2.66 to 3.16 Å, S–Sn from 2.66 to 3.23 Å, S–Sn from 2.66 to 3.38 Å, S–Sn from 2.66 to 3.45 Å and S–Sn from 2.66 to 3.46 Å, among others. The sheet bends by 0.4 Å across the cell."}, {"higher_by_eV": {"HSE06": 0.15}, "net_spin_μB": 0, "structure": "One Sn lies 1.53 Å beyond the sheet's outer plane of atoms, bridging two atoms, with 1 S at 2.55 Å and 2 Sn at 2.90 and 2.98 Å. Of the host's atoms, these have drawn together: S–Sn from 3.37 to 2.71 Å, S–Sn from 3.37 to 2.77 Å and Sn–Sn from 3.96 to 3.03 Å. Of the host's atoms, these have drawn apart: S–Sn from 2.66 to 3.38 Å, S–Sn from 2.66 to 3.47 Å and S–Sn from 2.66 to 3.49 Å. The sheet bends by 0.7 Å across the cell."}]}], "lowest_neutral_shapes_of_the_search": [{"method": "r²SCAN+rVV10, roughly, in the small cell", "above_the_lowest_eV": 0.0, "net_spin_μB": 0, "structure": "One Sn lies 1.56 Å beyond the sheet's outer plane of atoms, bridging two atoms, with 1 S at 2.54 Å and 2 Sn at 2.87 and 3.05 Å. Of the host's atoms, these have drawn together: S–Sn from 3.31 to 2.78 Å. Of the host's atoms, these have drawn apart: S–Sn from 2.67 to 3.27 Å."}, {"method": "r²SCAN+rVV10, roughly, in the small cell", "above_the_lowest_eV": 0.0, "net_spin_μB": 0, "structure": "One Sn lies 1.15 Å beyond the sheet's outer plane of atoms, with 2 S at 2.62 Å and 2 Sn at 2.88 and 3.22 Å. Of the host's atoms, these have drawn together: S–Sn from 3.31 to 2.58 Å, S–Sn from 3.31 to 2.59 Å, S–Sn from 3.31 to 2.68 Å, S–Sn from 3.31 to 2.69 Å and Sn–Sn from 4.17 to 2.93 Å. Of the host's atoms, these have drawn apart: S–Sn from 2.67 to 3.13 Å, S–Sn from 2.67 to 3.20 Å, S–Sn from 2.67 to 3.21 Å, S–Sn from 2.67 to 3.24 Å and S–Sn from 2.67 to 3.39 Å. The sheet bends by 0.3 Å across the cell."}, {"method": "r²SCAN+rVV10, roughly, in the small cell", "above_the_lowest_eV": 0.3, "net_spin_μB": 0, "structure": "One Sn lies 1.86 Å beyond the sheet's outer plane of atoms, with 1 S at 2.63 Å and 2 Sn at 2.88 and 3.02 Å. Of the host's atoms, these have drawn apart: S–Sn from 2.57 to 3.35 Å."}, {"method": "r²SCAN+rVV10, roughly, in the small cell", "above_the_lowest_eV": 0.53, "net_spin_μB": 0, "structure": "One Sn lies 1.53 Å beyond the sheet's outer plane of atoms, with 1 S at 2.51 Å and 2 Sn at 2.91 and 3.04 Å. Of the host's atoms, these have drawn together: S–Sn from 3.31 to 2.59 Å and S–Sn from 3.31 to 2.73 Å. Of the host's atoms, these have drawn apart: S–Sn from 2.67 to 3.29 Å, S–Sn from 2.67 to 3.38 Å and S–Sn from 2.67 to 3.75 Å. The sheet bends by 0.1 Å across the cell."}], "run_times": ["r²SCAN+rVV10 single point in our DFT code (48 atoms): 20 s on 4 vCPUs (AMD EPYC).", "r²SCAN+rVV10 rough relaxations of the search, up to eight in turn, in our DFT code, 17 runs (49 atoms): 76 to 1,732 s each on 4 vCPUs (AMD EPYC, Intel Xeon).", "relaxations with a learned potential, and not DFT (49 atoms): 7 s on one shared H100.", "relaxations with the learned potential PET-MAD, and not DFT (49 atoms): 227 s on 16 vCPUs (AMD EPYC).", "r²SCAN+rVV10 single point in our DFT code, 7 runs (100 to 101 atoms): 27 to 98 s each on 16 vCPUs (AMD EPYC, Intel Xeon).", "r²SCAN+rVV10 relaxation in our DFT code, 13 runs (101 atoms): 66 to 226 s each on 16 vCPUs (AMD EPYC, Intel Xeon).", "HSE06 single point in our DFT code (100 atoms): 14 s on one H100.", "HSE06 relaxation in our DFT code, 15 runs (101 atoms): 12 to 25 s each on one H200.", "HSE06 relaxation in our DFT code, 2 runs (101 atoms): 11 to 13 s each on one H100.", "HSE06 relaxation in our DFT code, 5 runs (101 atoms): 217 to 662 s each on 16 vCPUs (Intel Xeon).", "HSE06 search for a lower electronic state in our DFT code, 3 runs (101 atoms): 23 to 29 s each on one H200.", "r²SCAN+rVV10 search for a lower electronic state in our DFT code, 6 runs (101 atoms): 82 to 395 s each on 16 vCPUs (AMD EPYC, Intel Xeon).", "screened hybrid single point in our DFT code (100 atoms): 29 s on one H100.", "screened hybrid single point with a search for a lower electronic state in our DFT code, 5 runs (101 atoms): 31 to 76 s each on one H200.", "rev-vdW-DF2 single point in our DFT code (100 atoms): 29 s on 16 vCPUs (AMD EPYC).", "rev-vdW-DF2 relaxation with a search for a lower electronic state in our DFT code, 5 runs (101 atoms): 80 to 135 s each on 16 vCPUs (AMD EPYC, Intel Xeon).", "r²SCAN+rVV10 spin–orbit single point in our DFT code (100 atoms): 15 s on one H200.", "r²SCAN+rVV10 spin–orbit single point with a search for a lower electronic state in our DFT code, 5 runs (101 atoms): 10 to 22 s each on one H200.", "HSE06 search for a lower electronic state in our DFT code, 2 runs (101 atoms): 26 to 30 s each on one H100.", "HSE06 search for a lower electronic state in our DFT code, 3 runs (101 atoms): 736 to 1,596 s each on 16 vCPUs (AMD EPYC, Intel Xeon)."]}